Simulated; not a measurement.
{"formula": "Ca2Rh4InGa3", "space_group": "P-4m2", "property": "Bader charges", "method": {"name": "r²SCAN, with Bader's analysis of the density", "program": "our DFT code", "known_error": "In our tests on over 100 crystals, our DFT code's and VASP's mean charges of an element differed by 0.01 e in the median, and by about 0.3 e at most, in perchlorates, where our DFT code's match a calculation with all the electrons."}, "notes": ["Sites are numbered by element in the order of the structure's list, and are given only where an element's atoms differ by 0.05 e or more.", "A Bader charge is not an oxidation state: in a salt it's usually smaller, and in an alloy it also counts how the atoms share the space.", "Our own script averages the atoms' charges, and gives any maximum of the density on a bond between two like atoms of a non-metal or metalloid to those atoms.", "Electrons between the atoms, as in an electride, count as an atom's unless the density has a maximum there."], "values": {"mean_charges_e": {"Ca": 1.45, "Rh": -0.99, "In": 0.38, "Ga": 0.23}, "charges_of_unlike_sites_e": {"Rh1": -0.85, "Rh2": -0.84, "Rh3": -1.14}, "mean_basin_volumes_Å3": {"Ca": 13.8, "Rh": 23.2, "In": 19.7, "Ga": 16.1}}, "structure": {"cell": {"a": 4.324, "c": 10.077}, "sites": [["Ca", "2g", 0, 0.5, 0.2306], ["Rh", "1a", 0, 0, 0], ["Rh", "1b", 0.5, 0.5, 0], ["Rh", "2g", 0, 0.5, 0.6401], ["In", "1c", 0.5, 0.5, 0.5], ["Ga", "1d", 0, 0, 0.5], ["Ga", "2g", 0, 0.5, 0.883]], "relaxed_in": "r²SCAN", "starting_structure": "a calculated one from the Alexandria database"}, "ground_state": {"method": "r²SCAN", "program": "our DFT code", "energy_above_hull_meV_per_atom": 30, "magnetic_order": "none"}, "run_times": {"this_property": ["Our DFT code, r²SCAN single point with Bader charges (10 atoms, 486 k-points): 70 s on 4 vCPUs (Intel Xeon)."]}}